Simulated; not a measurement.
{"formula": "CaBi2Cu2O4Te2", "space_group": "I4/mmm", "property": "Bader charges", "method": {"name": "r²SCAN+rVV10, with Bader's analysis of the density", "program": "our DFT code", "known_error": "In our tests on over 100 crystals, our DFT code's and VASP's mean charges of an element differed by 0.01 e in the median, and by about 0.3 e at most, in perchlorates, where our DFT code's match a calculation with all the electrons."}, "notes": ["A Bader charge is not an oxidation state: in a salt it's usually smaller, and in an alloy it also counts how the atoms share the space.", "Our own script averages the atoms' charges, and gives any maximum of the density on a bond between two like atoms of a non-metal or metalloid to those atoms.", "Electrons between the atoms, as in an electride, count as an atom's unless the density has a maximum there.", "The values leave out spin–orbit coupling."], "values": {"mean_charges_e": {"Ca": 1.62, "Bi": 1.78, "Cu": 0.2, "O": -1.25, "Te": -0.29}, "mean_basin_volumes_Å3": {"Ca": 11.2, "Bi": 22.3, "Cu": 13.7, "O": 14.2, "Te": 33.5}}, "structure": {"cell": {"a": 3.865, "c": 27.731}, "sites": [["Ca", "2a", 0, 0, 0], ["Bi", "4e", 0, 0, 0.4117], ["Cu", "4d", 0, 0.5, 0.25], ["O", "8g", 0, 0.5, 0.0528], ["Te", "4e", 0, 0, 0.1879]], "relaxed_in": "r²SCAN+rVV10", "starting_structure": "a calculated one from the Alexandria database"}, "ground_state": {"method": "r²SCAN+rVV10", "program": "our DFT code", "energy_above_hull_meV_per_atom": 62, "magnetic_order": "none"}, "run_times": {"this_property": ["Our DFT code, r²SCAN+rVV10 single point with Bader charges (11 atoms, 484 k-points): 35 s on 4 vCPUs (AMD EPYC)."]}}